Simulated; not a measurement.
{"formula": "CrFe2Pt9", "space_group": "P4/mmm", "property": "Bader charges", "method": {"name": "r²SCAN, with Bader's analysis of the density", "program": "our DFT code", "known_error": "In our tests on over 100 crystals, our DFT code's and VASP's mean charges of an element differed by 0.01 e in the median, and by about 0.3 e at most, in perchlorates, where our DFT code's match a calculation with all the electrons."}, "notes": ["Sites are numbered by element in the order of the structure's list, and are given only where an element's atoms differ by 0.05 e or more.", "A Bader charge is not an oxidation state: in a salt it's usually smaller, and in an alloy it also counts how the atoms share the space.", "Our own script averages the atoms' charges, and gives any maximum of the density on a bond between two like atoms of a non-metal or metalloid to those atoms.", "Electrons between the atoms, as in an electride, count as an atom's unless the density has a maximum there.", "The values leave out spin–orbit coupling.", "The remaining notes are on the crystal's structure and ground state.", "r²SCAN can give a metal moments that are too large, or that the real one lacks, and can choose the wrong order."], "values": {"mean_charges_e": {"Cr": 1.17, "Fe": 1.05, "Pt": -0.36}, "charges_of_unlike_sites_e": {"Pt1": -0.41, "Pt2": -0.34, "Pt3": -0.33, "Pt4": -0.38}, "mean_basin_volumes_Å3": {"Cr": 9.6, "Fe": 9.5, "Pt": 16.5}}, "structure": {"cell": {"a": 3.899, "c": 11.62}, "sites": [["Cr", "1a", 0, 0, 0], ["Fe", "2g", 0, 0, 0.3331], ["Pt", "1c", 0.5, 0.5, 0], ["Pt", "2e", 0, 0.5, 0.5], ["Pt", "2h", 0.5, 0.5, 0.3345], ["Pt", "4i", 0, 0.5, 0.1694]], "relaxed_in": "r²SCAN", "starting_structure": "a calculated one from the Alexandria database"}, "ground_state": {"method": "r²SCAN", "program": "our DFT code", "energy_above_hull_meV_per_atom": 0, "magnetic_order": "antiferromagnetic"}, "run_times": {"this_property": ["Our DFT code, r²SCAN single point with Bader charges (24 atoms, 294 k-points, spin-polarised): 94 s on 16 vCPUs (AMD EPYC)."]}}